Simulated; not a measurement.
{"formula": "Y3PdGa5", "space_group": "P-62m", "property": "optical response and colour of a metal", "method": {"name": "r²SCAN", "program": "dft", "known_error": "In our tests on 21 metals, its reflectance near 633 nm missed the measured one by 4 percentage points in the median, but by 19 to 28 in copper, TiN and AuAl₂, and in an earlier test by 38 in VN."}, "notes": ["The spectrum is that of independent particles, without local fields or spin–orbit coupling. The free electrons' damping isn't calculated, but taken as 0.1 eV. The transitions between bands are smeared by 0.1 eV, and their lifetimes, which would smooth peaks and dips, are left out.", "A reflectance is a flat surface's at normal incidence, and the colour is that of its mirror reflection in daylight. They and ε are means over polarisations. The film is free-standing and has that mean ε, and the sunlight is AM1.5G. The sphere is far smaller than the wavelength, and a value for a range is a mean over photon energy.", "The lowest plasmon is taken as the first energy at which ε₁ rises through zero with an ε₂ under 2, or under 5 if that zero is sharp. The strongest peak of energy loss can lie far higher. Over 8 eV ε₁ often grazes zero, so the plasmon can be many eV wide, and another zero could have counted. Its energy hasn't been tested against measurement."], "structure": {"cell": {"a": 6.918, "c": 4.283}, "sites": [["Y", "3f", 0.4158, 0, 0], ["Pd", "1a", 0, 0, 0], ["Ga", "2d", "1/3", "2/3", 0.5], ["Ga", "3g", 0.7591, 0, 0.5]], "relaxed_in": "r²SCAN", "starting_structure": "a guess, made by putting other elements into another crystal's structure, and relaxing or resizing it with learned potentials"}, "values": {"unscreened_plasma_energy_of_free_electrons_eV": 2.68, "least_unscreened_plasma_energy_over_polarisations_eV": 2.53, "polarisation_of_plasmon_and_onset": "along c", "lowest_plasmon_eV": 14.17, "interband_onset_eV": null, "reflectance_percent": {"450 nm": 55, "550 nm": 56, "633 nm": 57, "650 nm": 58}, "permittivity_at_633_nm": {"ε1": 3.4, "ε2": 27}, "interband_ε2": {"0.5 eV": 24, "0.75 eV": 25, "1 eV": 24, "1.25 eV": 21, "1.5 eV": 24, "2 eV": 25, "3 eV": 19, "5 eV": 8.6}, "colour_CIELAB": {"L*": 79, "a*": 0, "b*": 1, "C*": 1}, "sunlight_absorbed_by_an_opaque_piece_percent": 46, "daylight_through_a_10_nm_film_percent": 17, "width_of_hyperbolic_range_eV": 0.0, "absorption_of_a_small_sphere_in_water_um2_per_um3": {"400 to 700 nm": 12, "700 to 1350 nm": 3.6}, "mean_interband_ε2_from_800_to_2500_nm": 24}, "ground_state": {"method": "r²SCAN", "program": "dft", "energy_above_hull_meV_per_atom": 2, "magnetic_order": "none"}, "notes_on_the_results": {"notes": ["The free electrons' plasma energy is 2.68 eV (2.5 across c and 3.0 along c). The plasmon is given for light polarised along c, where the crystal conducts best. That polarisation's ε₁ first rises through zero at 0.51 eV, but with an ε₂ of 30 that is too damped to count as a plasmon. The lowest zero that is sharp, or has little loss, is the plasmon at 14.17 eV.", "Up to 8 eV, the mean ε₂ of the transitions between bands has a local peak of 34 at 1.8 eV. For light polarised along c, the ε₂ of the transitions between bands is already over 1 at 0.3 eV, the lowest energy that is looked at, so no onset is given. A clear window, in which it stays under 1 just above the plasmon, is looked for only where the plasmon lies under 5 eV.", "At 633 nm, by axis, ε is 7.0 + 28i across c and −3.8 + 26i along c. Depending on the polarisation, it reflects 56% across c and 60% along c, a contrast of 4 points.", "The absorption of a small sphere of it in water has no strong, clear peak between 0.5 and 5 eV, but rises to 64 μm² per μm³ by 5 eV. The sphere's plasmon needs ε₁ near −3.5 and a small ε₂.", "From 3.30 eV to 4.19 eV, ε₁ is negative for one polarisation and positive for another, and that is the widest of several such stretches. But to count as hyperbolic it has to be larger in size than ε₂ in both, and no such range is 0.05 eV wide. Within that stretch it comes nearest at 3.51 eV, where ε is −3.2 + 12i across c and 2.7 + 9.8i along c."]}, "run_times": {"this_property": ["r²SCAN single point with independent-particle optics (9 atoms, 490 k-points, 132 bands, k·p interpolation between the k-points): 63 s on 4 vCPUs (AMD EPYC)."]}}